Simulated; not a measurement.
{"formula": "CsSrCrF6", "space_group": "Imma", "property": "Bader charges", "method": {"name": "r²SCAN+U (U = 1 eV on Cr), with Bader's analysis of the density", "program": "our DFT code", "known_error": "In our tests on over 100 crystals, our DFT code's and VASP's mean charges of an element differed by 0.01 e in the median, and by about 0.3 e at most, in perchlorates, where our DFT code's match a calculation with all the electrons."}, "notes": ["Sites are numbered by element in the order of the structure's list, and are given only where an element's atoms differ by 0.05 e or more.", "A Bader charge is not an oxidation state: in a salt it's usually smaller, and in an alloy it also counts how the atoms share the space.", "Our own script averages the atoms' charges, and gives any maximum of the density on a bond between two like atoms of a non-metal or metalloid to those atoms.", "The remaining notes are on the crystal's structure and ground state.", "In our tests on five chlorides and bromides, the gap in r²SCAN with a U was up to 1.5 eV too narrow. We have tested no fluoride, whose gap may be several eV too narrow.", "r²SCAN+U can choose the wrong magnetic order, or give one to a crystal that really has none."], "structure": {"cell": {"a": 7.473, "b": 8.133, "c": 10.342}, "sites": [["Cs", "4e", 0, 0.25, 0.6001], ["Sr", "4a", 0, 0, 0], ["Cr", "4c", 0.25, 0.25, 0.25], ["F", "4e", 0, 0.25, 0.1983], ["F", "4e", 0, 0.25, 0.8863], ["F", "16j", 0.2234, 0.0846, 0.3782]], "relaxed_in": "r²SCAN+U (U = 1 eV on Cr)", "starting_structure": "a calculated one from the Alexandria database"}, "values": {"mean_charges_e": {"Cs": 0.94, "Sr": 1.73, "Cr": 2.06, "F": -0.79}, "charges_of_unlike_sites_e": {"F1": -0.76, "F2": -0.86, "F3": -0.78}, "mean_basin_volumes_Å3": {"Cs": 36.3, "Sr": 17.0, "Cr": 7.5, "F": 15.9}}, "ground_state": {"method": "r²SCAN+U", "program": "our DFT code", "energy_above_hull_meV_per_atom": 18, "magnetic_order": "antiferromagnetic"}, "run_times": {"this_property": ["Our DFT code, r²SCAN+U single point with Bader charges (18 atoms, 5×5×5 k-mesh, spin-polarised): 50 s on 16 vCPUs (Intel Xeon)."]}}